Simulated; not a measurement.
{"formula": "SrLaCuTeSe2", "space_group": "Cmcm", "property": "band gap", "method": {"name": "HSE06, without phonons or spin–orbit coupling, but for the values that name the coupling", "program": "dft", "known_error": "In our tests on 80 compounds of Cu or Ag, HSE06 missed the measured gap by 0.35 eV on average, and was usually too narrow."}, "notes": ["The change that spin–orbit coupling makes to the gap is from HSE06 made self-consistent with it.", "Coordinates of k are in the reciprocal axes of the conventional cell."], "structure": {"cell": {"a": 4.245, "b": 13.887, "c": 11.706}, "sites": [["Sr", "4c", 0, 0.2266, 0.25], ["La", "4a", 0, 0, 0], ["Cu", "4c", 0, 0.5255, 0.25], ["Te", "4c", 0, 0.9103, 0.25], ["Se", "8f", 0, 0.3655, 0.584]], "relaxed_in": "r²SCAN+rVV10", "starting_structure": "a calculated one from the Open Quantum Materials Database"}, "values": {"band_gap_eV": 1.75, "gap_type": "indirect", "valence_top_at": "Γ", "conduction_bottom_at": "zone-boundary point k = (0, 1, 0)", "least_direct_gap_eV": 1.81, "least_direct_gap_at": "zone-boundary point k = (0, 1, 0)", "band_gap_with_spin_orbit_eV": 1.63, "least_direct_gap_with_spin_orbit_eV": 1.71}, "ground_state": {"method": "r²SCAN+rVV10", "program": "dft", "energy_above_hull_meV_per_atom": 55, "band_gap_eV": 1.32, "band_gap_with_spin_orbit_eV": 1.24, "magnetic_order": "none"}, "run_times": {"this_property": ["HSE06 single point with band energies (12 atoms, 81 k-points, bands at 3 k-points): 64 s on 16 vCPUs (AMD EPYC).", "HSE06 single point (12 atoms, 12 k-points): 14 s on 16 vCPUs (AMD EPYC).", "HSE06+SOC single point (12 atoms, 12 k-points): 70 s on 16 vCPUs (AMD EPYC).", "Together these used 39 vCPU-minutes."]}}